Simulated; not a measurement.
{"formula": "La3Mn2Sb3O14", "space_group": "R-3m", "property": "surface energy and band edges", "of": {"face": "(1 0 -1 1)", "terminations": ["3 O, with LaMnSb2 at 0.52 Å beneath it as cut", "2 O, with O at 0.22 Å beneath it as cut"]}, "method": {"name": "r²SCAN+U (U = 1.7 eV on Mn) on a slab", "program": "dft"}, "notes": ["The cut breaks 6.3 La–O (2.38 to 2.55 Å), 4.2 Sb–O (2.02 Å) and 2.1 Mn–O (2.19 Å) bonds per nm², besides 2.1 Mn–O (2.67 Å) contacts, for the two new faces together.", "The slab's two sides differ, so its energy and stress are their means, and any pair of numbers is in the order of the terminations.", "With a U, the d or f electrons at a face may have several states, and no other was sought.", "The slab is bare and stoichiometric. A learned potential (PET-OMat) chose its cut.", "The values leave out spin–orbit coupling.", "The remaining notes are on the crystal's structure and ground state.", "In our tests on oxides of divalent Mn or Ni, the gap in r²SCAN with a U was mostly too narrow, by up to 1.8 eV.", "r²SCAN+U can choose the wrong magnetic order, or give one to a crystal that really has none."], "caution": "Some of these results are doubtful; see the notes after them.", "values": {"mean_surface_energy_J_per_m2": null, "ionisation_energy_eV": null, "electron_affinity_eV": null}, "structure": {"cell": {"a": 7.566, "c": 17.813}, "sites": [["La", "9d", 0.5, 0, 0.5], ["Mn", "3a", 0, 0, 0], ["Mn", "3b", 0, 0, 0.5], ["Sb", "9e", 0.5, 0, 0], ["O", "6c", 0, 0, 0.1131], ["O", "18h", 0.1312, 0.8688, 0.6852], ["O", "18h", 0.1472, 0.8528, 0.4415]], "relaxed_in": "r²SCAN+U (U = 1.7 eV on Mn)", "starting_structure": "a calculated one from the Materials Project", "slab": {"atoms": 132, "thickness_A": 18.4, "surface_cell": {"a": 7.37, "b": 12.99, "gamma": 88.3}}}, "ground_state": {"method": "r²SCAN+U", "program": "dft", "energy_above_hull_meV_per_atom": 0, "magnetic_order": "ferrimagnetic", "kind_of_order_is_decided_in_this_method": false}, "notes_on_the_results": {"notes": ["As cut, the slab has an electric field inside, from a polar cut or from charge that passes between its sides, and it wasn't relaxed. Another termination of this face needn't have one. Such a field tilts a slab's levels, and makes its energy depend on its thickness. So its figures are unreliable, and none is given as a value.", "The remaining notes are on the crystal's structure and ground state.", "The magnetic order is undecided, since the lowest states are too close to rank with confidence."], "on_the_method": {"known_error": "None applies, since it gives no value."}}, "run_times": {"this_property": ["The learned potential PET-OMat, first guess at the structure, which DFT may not use (22 atoms): 9 s on 4 vCPUs (Intel Xeon).", "The learned potential PET-OMat, screening and relaxations of candidate slabs, 6 runs: from 91 s (at most 96 atoms, 1 face) to 9.7 min (at most 96 atoms, 8 faces) on 16 vCPUs (AMD EPYC), summing to 30 min.", "r²SCAN+U single point, 24 runs (spin-polarised): from 16 s (22 atoms, 42 k-points) to 18 min (110 atoms, 48 k-points, cell with vacuum) on 16 vCPUs (AMD EPYC), summing to 84 min.", "r²SCAN+U single point, 3 runs (spin-polarised, cell with vacuum): from 18 min (132 atoms, 40 k-points) to 26 min (176 atoms, 32 k-points) on 32 vCPUs (AMD EPYC), summing to 68 min.", "r²SCAN+U single point, 3 runs (22 atoms, spin-polarised): from 27 s (45 k-points) to 45 s (60 k-points) on 4 vCPUs (AMD EPYC), summing to 1.8 min.", "r²SCAN+U single point (44 atoms, 440 k-points, spin-polarised): 11 s on one H100 GPU.", "r²SCAN+U single point (22 atoms, 120 k-points, spin-polarised): 2.5 min on 4 vCPUs (Intel Xeon Platinum 8375C).", "r²SCAN+U single point (22 atoms, 864 k-points, spin-polarised): 3.3 min on 16 vCPUs (AMD EPYC).", "r²SCAN+U relaxation in a fixed cell, 6 runs (spin-polarised, cell with vacuum): from 58 s (66 atoms, 6 k-points, 7 steps) to 7.0 min (110 atoms, 9 k-points, 9 steps) on 16 vCPUs (AMD EPYC), summing to 21 min.", "r²SCAN+U single point with band energies, 3 runs (110 atoms, spin-polarised, cell with vacuum): from 6.2 min (6 k-points, bands at 17 k-points) to 8.1 min (12 k-points, bands at 17 k-points) on 16 vCPUs (AMD EPYC), summing to 22 min.", "r²SCAN+U single point with band energies (22 atoms, 3×3×3 k-mesh, bands at 1 k-point, spin-polarised): 15 s on 4 vCPUs (AMD EPYC).", "HSE06 single point (22 atoms, 3×3×3 k-mesh, spin-polarised): 23 s on 16 vCPUs (AMD EPYC).", "HSE06 single point, 3 runs (66 atoms, spin-polarised, cell with vacuum): from 4.1 min (4 k-points) to 7.4 min (6 k-points) on 16 vCPUs (AMD EPYC), summing to 18 min.", "Together these used 84 vCPU-hours and 11 s of an H100.", "These runs were for 8 cuts of its faces together."]}}